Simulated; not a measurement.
{"formula": "Sc5As2S", "space_group": "Pnma", "property": "plasma frequency and Fermi velocity", "method": {"name": "r²SCAN", "program": "The DFT code and BoltzTraP2 26.3.1", "known_error": "In our tests on 28 metals, its plasma frequencies missed the measured ones by 13% in the median and were mostly too high, most of all in the magnets Fe and FeSn, at 1.7 and 2.6 times the measured."}, "notes": ["BoltzTraP2 interpolated the bands from 440 irreducible k-points. The sums over the Fermi surface are at 300 K, without spin–orbit coupling. The plasma frequency is Drude's, unscreened. All electrons are taken to have one mean free path λ, which isn't calculated. Correlations that make electrons heavier are left out."], "structure": {"cell": {"a": 10.718, "b": 7.924, "c": 7.133}, "sites": [["Sc", "4c", 0.0006, 0.25, 0.0302], ["Sc", "4c", 0.212, 0.25, 0.3503], ["Sc", "4c", 0.2962, 0.25, 0.8621], ["Sc", "8d", 0.0688, 0.0472, 0.6899], ["As", "8d", 0.1725, 0.5077, 0.0719], ["S", "4c", 0.4878, 0.25, 0.0693]], "relaxed_in": "r²SCAN", "starting_structure": "a calculated one from the Alexandria database"}, "values": {"plasma_frequency_eV": 1.8, "rms_fermi_velocity_1e5_m_per_s": 1.95, "resistivity_times_mean_free_path_1e-16_ohm_m2": 31.3, "lowest_plasma_frequency_eV": 1.45, "highest_plasma_frequency_eV": 2.27, "resistivity_times_mean_free_path_along_best_axis_1e-16_ohm_m2": 20.9, "resistivity_times_mean_free_path_along_worst_axis_1e-16_ohm_m2": 45.8}, "ground_state": {"method": "r²SCAN", "program": "dft", "energy_above_hull_meV_per_atom": 8, "magnetic_order": "none"}, "notes_on_the_results": {"notes": ["The plasma frequency is 2.27 eV along b, 1.56 along c and 1.45 along a, with a root mean square of 1.80. On their own k-mesh, these sums have 0.62 states per eV and atom at the Fermi level.", "The resistivity times λ is 20.9 × 10⁻¹⁶ Ω m² along b, 38.2 along c and 45.8 along a, with a harmonic mean of 31.3."]}, "run_times": {"this_property": ["r²SCAN single point with band energies, 7 runs (32 atoms, 72 k-points): from 29 s (bands at 30 k-points) to 2.1 min (bands at 320 k-points) on 16 vCPUs (AMD EPYC), summing to 9.5 min.", "BoltzTraP2, band interpolation and Boltzmann transport, 4 runs (32 atoms): from 3 s (15 bands, 30 irreducible k-points) to 4 s (16 bands, 440 irreducible k-points) on 4 vCPUs (AMD EPYC), summing to 13 s.", "Together these used 2.6 vCPU-hours."]}}